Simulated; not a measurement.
{"material": "amorphous Bi₅₄La₂₆Hf₂₀ oxide", "family": "optical oxide films and glasses", "design": {"base": "Bi", "second": "Hf", "second_percent": 20, "third": "La", "third_percent": 26, "fourth": null, "fourth_percent": 0}, "nominal_atomic_percent": {"Bi": 20.77, "Hf": 7.69, "La": 10.0, "O": 61.54}, "method": "One cell of this glass, which learned potentials quenched from the melt and DFT then relaxed. One cell's values scatter about the glass's. Springs kept the hot anions from pairing. So fast a quench leaves more disorder than a real glass has, and the composition may really crystallise or unmix. VASP then calculated the cells in r²SCAN+rVV10 at one k-point, without spin. A cell counts as relaxed if no force is over 0.15 eV/Å. A learned potential proposes how the ions follow a strain or a field, and directions in which it slides are pinned. That can leave one cell's modulus a fifth too high. The moduli are Voigt's averages, an upper bound. Neighbours are counted within 1.32 times the cation's usual distance to its three nearest anions, and their means are over the cations. The mean bond length averages each kind of bond's median. The formation energy is from the elements' crystals and molecules, whose runs had their own cutoff and k-meshes, with no correction. The electrons' responses are plain r²SCAN's. The spectrum is of independent electrons on a finer mesh, with the empty bands raised by HSE06's shift. Tauc's line is fitted where α is 30,000 to 200,000 per cm, and no gap is given where it ends well below the cells' lowest transitions. The index is at 633 nm, from ε∞ in a finite field, with that spectrum's dispersion.", "check_against_measurements": {"summary": "Against measurements on dense films and bulk glasses of oxides and oxynitrides, this method's mean error, and its root-mean-square error in a change, were: density 1% low and 5% (45 cases); Young's modulus 18% low and 21% (29 cases); index 1% high and 3% (34 cases); dielectric constant κ 3% low and 37% (76 cases); Tauc gap 13% low and 23% (31 cases, and 1 with no value). Over amorphous materials of all sorts, they were 1% high and 2% for 50 bond lengths, and 1% high and 13% for 53 coordination numbers. No formation energy or thermal conductivity was compared.", "properties": {"density": {"bar": "met", "least_change_taken_as_resolved": "12%"}, "Young's modulus": {"bar": "missed, with an error in a change of 21% (23% among films), against a bar of 11% and 64% for predicting no change", "least_change_taken_as_resolved": "26%"}, "refractive index": {"bar": "missed, with an error in a change of 4.1% among films, against a bar of 3.5% and 19% for predicting no change", "least_change_taken_as_resolved": "7%"}, "dielectric constant κ": {"bar": "missed, with an error in a change of 37% (45% among films), against a bar of 15% and 90% for predicting no change", "least_change_taken_as_resolved": "57%"}, "Tauc gap": {"bar": "missed, with an error in a change of 23%, against a bar of 9% and 39% for predicting no change", "least_change_taken_as_resolved": "26%"}, "mean bond length": {"bar": "missed, with an error in a change of 2.7% among films, against a bar of 2% and 22% for predicting no change", "least_change_taken_as_resolved": "4%"}, "mean coordination number": {"bar": "missed, with an error in a change of 13% (15% among films), against a bar of 10% and 69% for predicting no change", "least_change_taken_as_resolved": "17%"}}}, "atoms_in_the_cell": {"Bi": 20, "Hf": 8, "La": 10, "O": 61}, "density_g_per_cm3": 8.07, "youngs_modulus_gpa": 62.022, "mean_coordination": 5.658, "mean_bond_length_angstrom": 2.29, "formation_energy_ev_per_atom": -2.517, "bulk_modulus_gpa": 52.477, "shear_modulus_gpa": 23.8, "failures": [], "structure_from_the_learned_potential": {"cubic_cell_side_angstrom": 11.88, "positions_angstrom": {"Bi": [[8.292, 0.277, 0.359], [1.389, 6.477, 0.113], [3.182, 8.76, 1.646], [10.166, 2.578, 3.533], [7.346, 4.479, 0.825], [1.317, 5.416, 4.319], [4.362, 3.936, 7.211], [7.744, 4.461, 8.399], [0.061, 10.801, 2.539], [3.477, 0.245, 8.031], [7.778, 6.477, 5.73], [4.87, 9.64, 10.513], [6.569, 3.024, 4.132], [1.853, 1.362, 4.316], [4.639, 8.32, 7.266], [10.857, 3.549, 7.095], [11.012, 0.961, 9.71], [10.281, 5.744, 2.053], [3.543, 3.565, 1.428], [8.029, 0.118, 5.169]], "Hf": [[9.546, 9.065, 3.795], [5.776, 9.687, 4.46], [1.897, 5.987, 7.679], [5.387, 11.821, 1.71], [1.618, 3.604, 9.927], [7.792, 7.723, 9.55], [10.741, 7.607, 7.027], [10.374, 9.414, 11.602]], "La": [[7.33, 8.386, 1.282], [1.719, 8.921, 5.118], [4.954, 6.228, 3.495], [5.097, 2.062, 10.422], [2.092, 0.34, 0.132], [11.277, 11.52, 6.532], [1.306, 9.076, 9.189], [7.475, 11.415, 8.644], [10.65, 5.83, 9.802], [4.503, 5.855, 10.552]], "O": [[9.9, 5.728, 7.325], [0.524, 4.422, 8.318], [5.47, 0.795, 8.282], [6.751, 9.31, 8.92], [11.652, 1.625, 7.822], [6.297, 4.821, 5.246], [9.761, 9.648, 1.612], [5.731, 4.054, 9.237], [2.516, 7.906, 7.325], [9.592, 8.05, 8.665], [2.73, 6.952, 3.966], [7.27, 1.051, 10.598], [5.145, 11.396, 3.585], [3.931, 10.508, 0.71], [0.202, 11.124, 9.104], [11.774, 1.958, 4.825], [9.321, 10.789, 10.602], [2.288, 5.638, 9.755], [6.91, 1.216, 1.835], [0.373, 6.378, 2.134], [9.815, 11.048, 4.514], [6.564, 6.191, 1.666], [7.929, 3.873, 2.78], [5.441, 3.841, 0.309], [4.044, 5.856, 7.941], [0.331, 4.727, 11.31], [3.058, 2.892, 8.544], [3.259, 8.243, 10.616], [10.69, 4.61, 3.772], [8.17, 5.651, 10.065], [0.049, 9.298, 6.902], [3.774, 10.027, 8.452], [11.673, 7.959, 10.992], [8.878, 2.507, 5.114], [0.5, 6.599, 5.874], [9.398, 8.247, 5.633], [4.186, 1.312, 0.885], [0.288, 7.075, 8.474], [0.254, 10.544, 0.345], [9.799, 3.514, 8.962], [3.401, 0.275, 10.105], [6.099, 7.653, 5.132], [3.17, 3.417, 11.142], [8.843, 8.028, 11.353], [3.452, 5.729, 0.987], [4.84, 3.892, 3.159], [2.49, 4.711, 6.132], [6.071, 7.702, 10.913], [2.066, 10.028, 2.849], [0.807, 1.864, 10.629], [9.143, 7.234, 2.926], [6.731, 10.69, 0.561], [1.383, 1.0, 2.332], [6.71, 10.526, 6.059], [7.569, 9.57, 3.432], [7.124, 6.605, 7.811], [4.049, 9.394, 5.537], [11.559, 9.016, 3.765], [5.047, 8.599, 2.655], [1.314, 11.42, 5.142], [8.989, 0.182, 7.059]]}}, "structure_relaxed_by_dft": {"cubic_cell_side_angstrom": 11.794, "positions_angstrom": {"Bi": [[8.239, 0.308, 0.332], [1.36, 6.416, 0.156], [3.174, 8.717, 1.589], [10.19, 2.535, 3.491], [7.268, 4.294, 0.795], [1.299, 5.327, 4.244], [4.344, 3.861, 7.137], [7.685, 4.411, 8.293], [0.088, 10.756, 2.541], [3.379, 0.26, 7.926], [7.786, 6.411, 5.648], [4.817, 9.668, 10.424], [6.598, 2.975, 4.111], [1.956, 1.347, 4.304], [4.665, 8.212, 7.218], [10.785, 3.524, 6.975], [10.757, 0.98, 9.556], [10.124, 5.679, 2.069], [3.478, 3.519, 1.476], [8.015, 0.112, 5.079]], "Hf": [[9.507, 9.008, 3.763], [5.745, 9.648, 4.444], [1.906, 5.918, 7.64], [5.36, 11.783, 1.739], [1.536, 3.529, 9.864], [7.738, 7.67, 9.471], [10.687, 7.547, 6.968], [10.32, 9.351, 11.51]], "La": [[7.299, 8.32, 1.272], [1.743, 8.814, 5.067], [4.961, 6.184, 3.441], [4.985, 2.063, 10.315], [2.018, 0.455, 0.111], [11.24, 11.434, 6.498], [1.301, 9.032, 9.117], [7.332, 11.351, 8.483], [10.544, 5.799, 9.743], [4.536, 5.862, 10.521]], "O": [[9.777, 5.679, 7.239], [0.496, 4.396, 8.271], [5.372, 0.871, 8.123], [6.675, 9.229, 8.792], [11.632, 1.631, 7.74], [6.236, 4.757, 5.287], [9.682, 9.552, 1.595], [5.656, 4.018, 9.14], [2.508, 7.831, 7.277], [9.548, 7.992, 8.613], [2.751, 6.867, 3.902], [7.137, 1.043, 10.501], [5.101, 11.39, 3.619], [3.924, 10.494, 0.692], [0.111, 11.031, 9.04], [0.015, 2.04, 4.827], [9.204, 10.706, 10.548], [2.314, 5.515, 9.738], [6.856, 1.328, 1.855], [0.337, 6.297, 2.17], [9.839, 10.986, 4.463], [6.539, 6.088, 1.554], [7.989, 3.89, 2.803], [5.298, 3.832, 0.226], [4.042, 5.817, 7.857], [0.266, 4.685, 11.247], [3.02, 2.792, 8.54], [3.23, 8.24, 10.608], [10.627, 4.594, 3.809], [8.055, 5.595, 10.006], [0.078, 9.221, 6.845], [3.76, 9.942, 8.378], [11.612, 7.893, 10.912], [8.899, 2.436, 5.099], [0.494, 6.521, 5.818], [9.318, 8.208, 5.612], [4.136, 1.351, 0.98], [0.298, 7.007, 8.424], [0.268, 10.48, 0.341], [9.708, 3.439, 8.871], [3.339, 0.211, 10.022], [6.075, 7.609, 5.079], [2.923, 3.085, 11.204], [8.817, 7.923, 11.267], [3.429, 5.696, 0.948], [4.936, 3.855, 3.076], [2.45, 4.61, 6.108], [6.031, 7.712, 10.837], [2.104, 10.01, 2.831], [0.581, 1.862, 10.576], [8.988, 7.174, 2.97], [6.708, 10.642, 0.622], [1.352, 1.075, 2.332], [6.664, 10.478, 6.059], [7.554, 9.606, 3.446], [7.097, 6.573, 7.731], [4.031, 9.333, 5.5], [11.511, 8.912, 3.699], [5.065, 8.568, 2.618], [1.33, 11.319, 5.084], [8.95, 0.197, 7.01]]}}, "run_times": ["melt and quench on the learned potential PET-MAD-S 1.6 (with VASP's single points, to correct its pressure), 6 runs (96 to 104 atoms): 7,305 to 8,933 s each on 4 vCPUs (AMD EPYC).", "r²SCAN+rVV10 relaxation in VASP, 6 runs (96 to 104 atoms): 698 to 10,248 s each on 16 vCPUs (AMD EPYC, Intel Xeon).", "r²SCAN response to a field in VASP, 4 runs (96 to 104 atoms): 2,975 to 3,787 s each on 16 vCPUs (AMD EPYC).", "r²SCAN response to a field in VASP (again, by damped steps, as the Born charges had missed their sum rule), 2 runs (99 atoms): 3,907 to 4,261 s each on 16 vCPUs (AMD EPYC).", "r²SCAN+rVV10 force constants in VASP, 4 runs (96 to 104 atoms): 1,156 to 3,501 s each on 16 vCPUs (AMD EPYC).", "r²SCAN+rVV10 elastic constants in VASP, 6 runs (96 to 104 atoms): 1,333 to 2,958 s each on 16 vCPUs (AMD EPYC, Intel Xeon).", "HSE06 levels in VASP, 4 runs (96 to 104 atoms): 321 to 659 s each on 16 vCPUs (AMD EPYC, Intel Xeon).", "r²SCAN optical spectrum in VASP, 4 runs (96 to 104 atoms): 863 to 1,509 s each on 16 vCPUs (AMD EPYC, Intel Xeon)."]}